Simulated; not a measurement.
{"formula": "Ba6MgZn2", "space_group": "Immm", "property": "orbital make-up of the electronic states", "method": {"name": "r²SCAN, with Löwdin's projections of the states", "program": "our DFT code", "known_error": "In our tests on 61 crystals, our DFT code and VASP agreed within 0.05 eV on a centre and 1 point on a share nine times in ten, but another choice of orbitals often changes a share by 10 to 60% of itself, and typically moves a centre by 0.1 eV, or by 0.3 for an early metal's d and 0.7 for a metal's p."}, "notes": ["Our DFT code projects the states on free atoms' orbitals, made orthogonal by Löwdin's method, and our own script averages over energy, so counts and shares are approximate.", "A shell's centre is the mean energy of the middle 80% of its filled states, over all its element's atoms, and its marks are the means around their 10% and 90% points. Its count includes its share of the bonds, so a formally empty shell has one too.", "In our tests against measurement (in arXiv:1505.05245 and arXiv:2007.11150), r²SCAN put the d states of Zn and Cd 1.6 to 3.2 eV too high.", "Energies are from the Fermi level, and states are counted down to −17 eV. A shell may have gaps between its marks, so its centre is a mean and needn't be a level. Weight in a distant band can pull a mark far out, and the centre too.", "Densities of states are of both spins, and are converged to about 5%, except beside narrow peaks and in dips. Those at the Fermi level are averaged over about 0.1 eV, so beside a steep edge they take in its tail.", "The rest of the states lies in shells that aren't named, such as most elements' outer s, or in no orbital, as between the atoms. Most metals' empty p shells aren't projected on, so their neighbours' counts and shares take in part of that weight.", "The empty d shell of Ba is projected on for the shares, and not for the counts.", "The d shell of Ba is wide enough to take in part of the neighbours' states, so its weight at the Fermi level can be too high.", "These states are calculated without spin–orbit coupling, which would split Ba 5p.", "The remaining notes are on the crystal's structure and ground state.", "r²SCAN can give a metal moments that are too large, or that the real one lacks, and can choose the wrong order."], "structure": {"cell": {"a": 11.461, "b": 11.894, "c": 12.266}, "sites": [["Ba", "8l", 0, 0.184, 0.2431], ["Ba", "8m", 0.3201, 0, 0.3314], ["Ba", "8n", 0.2798, 0.1759, 0], ["Mg", "2a", 0, 0, 0], ["Mg", "2c", 0.5, 0.5, 0], ["Zn", "4g", 0, 0.3248, 0], ["Zn", "4j", 0.5, 0, 0.1045]], "relaxed_in": "r²SCAN", "starting_structure": "a calculated one from the Alexandria database"}, "values": {"filled_shells": {"Ba 5p": {"electrons_per_atom": 6.0, "centre_eV": -14.54, "lower_mark_eV": -14.8, "upper_mark_eV": -14.4}, "Zn 3d": {"electrons_per_atom": 10.0, "centre_eV": -7.24, "lower_mark_eV": -7.4, "upper_mark_eV": -7.1}}, "states_at_the_fermi_level_per_eV_per_atom": 0.79, "mean_states_per_eV_per_atom_in_ranges_from_the_fermi_level": {"−1.5 to 0 eV": 0.81, "−0.3 to 0 eV": 0.92, "0 to 0.3 eV": 0.96, "0 to 1.5 eV": 1.32}, "shares_at_the_fermi_level_percent": {"Ba 5d": 68, "the rest": 32}, "states_at_the_fermi_level_per_eV_per_atom_of_its_element": {"Ba 5d": 0.81, "Zn 3d": 0.004}}, "ground_state": {"method": "r²SCAN", "program": "our DFT code", "energy_above_hull_meV_per_atom": 27, "magnetic_order": "ferromagnetic"}, "notes_on_the_results": {"notes": ["Within 1.5 eV of the Fermi level the density of states, per eV and atom and averaged over about 0.1 eV, is highest (1.55) at +1.30 eV. Within 1.5 eV of the Fermi level it is lowest (0.41) at −1.20 eV."]}, "run_times": {"this_property": ["Our DFT code, r²SCAN single point with density of states, 4 runs (18 atoms, 8×8×8 k-mesh for the density of states, spin-polarised): from 11 min (7×7×7 k-mesh) to 25 min (5×5×5 k-mesh) on 16 vCPUs (AMD EPYC), summing to 65 min.", "Our DFT code, r²SCAN single point with density of states, 2 runs (18 atoms, 7×7×7 k-mesh, 8×8×8 k-mesh for the density of states, spin-polarised): 20 to 33 min each on 32 vCPUs.", "Our DFT code, r²SCAN single point with density of states, with its SCF unconverged, 2 runs (18 atoms, 7×7×7 k-mesh, 8×8×8 k-mesh for the density of states, spin-polarised): 6.1 to 16 min each on 16 vCPUs.", "Together these used 52 vCPU-hours.", "Of these, the runs added for the analysis of the shells (methods run: r²SCAN) used 22 vCPU-hours.", "Of these, the runs added for the analysis of the Fermi level (methods run: r²SCAN) used 29 vCPU-hours.", "A calculation may also rest on runs that weren't added for it."]}}